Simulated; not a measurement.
{"formula": "Zr3Rh4", "space_group": "R-3", "property": "optical response and colour of a metal", "method": {"name": "r²SCAN", "program": "dft", "known_error": "In our tests on 21 metals, its reflectance near 633 nm missed the measured one by 4 percentage points in the median, but by 19 to 28 in copper, TiN and AuAl₂, and in an earlier test by 38 in VN."}, "notes": ["The spectrum is that of independent particles, without local fields or spin–orbit coupling. The free electrons' damping isn't calculated, but taken as 0.1 eV. The transitions between bands are smeared by 0.1 eV, and their lifetimes, which would smooth peaks and dips, are left out.", "A reflectance is a flat surface's at normal incidence, and the colour is that of its mirror reflection in daylight. They and ε are means over polarisations. The film is free-standing and has that mean ε, and the sunlight is AM1.5G. The sphere is far smaller than the wavelength, and a value for a range is a mean over photon energy. The dip is the lowest clear local minimum from 390 to 750 nm, and its place is only rough.", "The lowest plasmon is taken as the first energy at which ε₁ rises through zero with an ε₂ under 2, or under 5 if that zero is sharp. The strongest peak of energy loss can lie far higher. Over 8 eV ε₁ often grazes zero, so the plasmon can be many eV wide, and another zero could have counted. Its energy hasn't been tested against measurement."], "values": {"unscreened_plasma_energy_of_free_electrons_eV": 2.53, "least_unscreened_plasma_energy_over_polarisations_eV": 2.47, "polarisation_of_plasmon_and_onset": "none, as they are those of the mean ε", "lowest_plasmon_eV": 11.12, "interband_onset_eV": null, "reflectance_percent": {"450 nm": 49, "550 nm": 51, "633 nm": 54, "650 nm": 54}, "permittivity_at_633_nm": {"ε1": 3.2, "ε2": 23}, "dip_in_reflectance": {"wavelength_nm": 430, "reflectance_percent": 49}, "interband_ε2": {"0.5 eV": 71, "0.75 eV": 51, "1 eV": 38, "1.25 eV": 33, "1.5 eV": 31, "2 eV": 22, "3 eV": 20, "5 eV": 14}, "colour_CIELAB": {"L*": 77, "a*": 0, "b*": 2, "C*": 2}, "sunlight_absorbed_by_an_opaque_piece_percent": 43, "daylight_through_a_10_nm_film_percent": 21, "width_of_hyperbolic_range_eV": 0.0, "absorption_of_a_small_sphere_in_water_um2_per_um3": {"400 to 700 nm": 11, "700 to 1350 nm": 4.2}, "mean_interband_ε2_from_800_to_2500_nm": 42}, "structure": {"cell": {"a": 12.176, "c": 5.569}, "sites": [["Zr", "18f", 0.038, 0.2153, 0.2273], ["Rh", "3a", 0, 0, 0], ["Rh", "3b", 0, 0, 0.5], ["Rh", "18f", 0.0432, 0.2522, 0.716]], "relaxed_in": "r²SCAN", "starting_structure": "a calculated one from the Materials Cloud three-dimensional crystals database, as copied in the data set Massive Atomic Diversity"}, "ground_state": {"method": "r²SCAN", "program": "dft", "energy_above_hull_meV_per_atom": 0, "magnetic_order": "none"}, "notes_on_the_results": {"notes": ["The free electrons' plasma energy is 2.53 eV (2.5 across c and 2.7 along c). The mean ε₁ first rises through zero at 0.83 eV, but with an ε₂ of 45 that is too damped to count as a plasmon. The lowest zero that is sharp, or has little loss, is the plasmon at 11.12 eV.", "The mean ε₂ of the transitions between bands is already over 1 at 0.3 eV, the lowest energy that is looked at, so no onset is given. A clear window, in which it stays under 1 just above the plasmon, is looked for only where the plasmon lies under 5 eV.", "The absorption of a small sphere of it in water has no strong, clear peak between 0.5 and 5 eV, but rises to 38 μm² per μm³ by 5 eV. The sphere's plasmon needs ε₁ near −3.5 and a small ε₂.", "From 0.50 eV to 0.70 eV, ε₁ is negative for one polarisation and positive for another, and that is the widest of several such stretches. But to count as hyperbolic it has to be larger in size than ε₂ in both, and no such range is 0.05 eV wide. Within that stretch it comes nearest at 0.58 eV, where ε is 4.2 + 72i across c and −11 + 61i along c."]}, "run_times": {"this_property": ["r²SCAN single point with independent-particle optics (14 atoms, 288 k-points, 141 empty bands): 35 min on 16 vCPUs (AMD EPYC)."]}}